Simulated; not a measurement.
{"reaction": "AlHI2 → AlHI + I", "what": "Loss of I from hydridodiiodoaluminium as a radical, in the gas", "about": "Each species is calculated as one uncharged molecule in vacuum, in its lowest form found, whatever its form in a real solid, liquid or vapour. Molecules are chosen to fill series, and some have never been made.", "series": ["Loss of I from MHI2 as a radical, in the gas", "Loss of X from AlHX2 as a radical, in the gas", "Loss of I from AlIₙH₃₋ₙ as a radical, in the gas"], "method": {"program": "The DFT code, in Gaussian basis sets, with all electrons and scalar relativity (X2C).", "structures": "Shapes, conformers and spins were searched with the learned potential OrbMol-v2. The lowest few of each spin were then relaxed in PBE0-D3(BJ), which also gave the harmonic vibrations. That used x2c-TZVPPall on C and H, and the energies' basis on other atoms.", "energies": "Single points on those structures, each with a search for lower electronic states, in x2c-TZVPPall (quadruple zeta from K on) with added diffuse functions, and with no counterpoise correction. Open shells are unrestricted, and so is a singlet where that lowers it. Each species has the spin that is lowest in ωB97M-V, which is the main method. ωB97M(2) is a double hybrid.", "CCSD(T)": "On restricted Hartree–Fock orbitals, in x2c-TZVPPall, plus MP2's change on going to x2c-QZVPPall with added diffuse functions. Hf to Hg instead have cc-pwCVTZ-PP and cc-pwCVQZ-PP, with core potentials. The valence is correlated, with any shells just under it, and the rest is frozen. It isn't extrapolated to a complete basis.", "thermal_terms": "An ideal gas at 1 bar, of rigid rotors with PBE0-D3(BJ)'s unscaled harmonic vibrations. The entropy of modes under about 100 cm⁻¹ is damped by Grimme's formula. Only one conformer counts, so entropies and free energies of floppy molecules are rough. All the methods share these terms, and the spin–orbit shift.", "charges_and_bond_orders": "Intrinsic charges and spin populations come from the DFT code's own form of intrinsic atomic orbitals, and bond orders are Wiberg–Mayer indices in similar orbitals.", "spin_orbit_coupling": "Its shift is that of self-consistent two-component PBE0, in a triple-zeta basis with spin–orbit core potentials on heavy atoms. A light degenerate radical has its first-order lowering instead, and a free F, Cl or Br atom has its hydride's shift plus that lowering (an atom's from the DFT code's built-in PBE atom)."}, "check_against_measurements": "This reaction counts as unchecked, as the check had too few cases like it. On 36 measured main-group bond enthalpies (nearly all to H, halogens or alkyls, and none of them to Ga or In), ωB97M-V is off by a mean of 10 kJ/mol (3.1%), and passes the marks that were set beforehand.", "check_of_the_search": "Of 139 random reactions that were searched again, with 2.5 times the effort and other random starts, 0 of 263 species and 2 of 32 saddles came out over 4 kJ/mol lower. The largest fall in a barrier was 41 kJ/mol (13%). The reaction enthalpies moved by a mean of 0.1 kJ/mol (0.04%). That leaves out 1 whose repeat hadn't ended.", "products_less_reactants": {"enthalpy_at_298_K_kJ_per_mol": {"ωB97M-V": 332.2, "PBE0-D3(BJ)": 328.9, "r²SCAN-D4": 326.3, "ωB97M(2)": 340.0, "CCSD(T)": 338.3}, "agreement": "The 5 values agree on its sign. They span 14 kJ/mol, or 4% of ωB97M-V's.", "its_parts_kJ_per_mol": {"ωB97M-V electronic energy": 368.3, "spin–orbit shift": -32.0, "PBE0-D3(BJ) zero-point energy": -6.7, "heating to 298 K": 2.6}, "PBE0-D3(BJ)_entropy_at_298_K_J_per_mol_K": 133, "ωB97M-V_Gibbs_energy_at_1_bar_kJ_per_mol": {"298 K": 293, "500 K": 265, "700 K": 237}, "D3(BJ)_dispersion's_part_of_PBE0's_value_kJ_per_mol": 6.0}, "the_broken_bond_in_PBE0-D3(BJ)": {"ligand": "I", "distances_Å": {"Al–I": 2.459}, "bond_order": 1.13, "relaxed_force_constant_N_per_m": 175, "ligand's_intrinsic_charge_e": -0.18, "ligand's_Bader_charge_e": -0.74, "electronic_energy_to_part_the_unrelaxed_fragments_kJ_per_mol": 365, "their_relaxation_afterwards_kJ_per_mol": {"the rest": -2, "the ligand": 0}}, "ceilings_on_the_rate": {"method": "A rough ceiling, as no path was searched: the equilibrium constant, times the rate at which the two products would rejoin if every collision of hard spheres 5 Å across did so, and at most kT/h. A barrier to rejoining, a change of spin or the need to line up makes the real rate lower, perhaps by powers of ten. It's the forward rate alone, in the high-pressure limit, so a small molecule at a reactor's pressure can be far slower, and a surface far faster. The rates aren't checked against measurements, and an error of 10 kJ/mol changes one 8-fold at 300 °C. The methods share their entropies, whose error can be tenfold too, and isn't in the spread.", "200 °C": {"log10_of_the_rate_per_s": {"ωB97M-V": -20.0, "PBE0-D3(BJ)": -19.6, "r²SCAN-D4": -19.4, "ωB97M(2)": -20.9, "CCSD(T)": -20.7}, "spread_across_methods_in_powers_of_ten": 1.5, "in_ωB97M-V": {"set_by": "the products' parting", "ΔH_kJ_per_mol": 332, "log10_of_the_prefactor_of_exp(−ΔH/RT)_per_s": 16.7}}, "300 °C": {"log10_of_the_rate_per_s": {"ωB97M-V": -13.6, "PBE0-D3(BJ)": -13.3, "r²SCAN-D4": -13.1, "ωB97M(2)": -14.3, "CCSD(T)": -14.2}, "spread_across_methods_in_powers_of_ten": 1.2, "in_ωB97M-V": {"set_by": "the products' parting", "ΔH_kJ_per_mol": 332, "log10_of_the_prefactor_of_exp(−ΔH/RT)_per_s": 16.6}}, "400 °C": {"log10_of_the_rate_per_s": {"ωB97M-V": -9.1, "PBE0-D3(BJ)": -8.9, "r²SCAN-D4": -8.7, "ωB97M(2)": -9.7, "CCSD(T)": -9.6}, "spread_across_methods_in_powers_of_ten": 1.1, "in_ωB97M-V": {"set_by": "the products' parting", "ΔH_kJ_per_mol": 332, "log10_of_the_prefactor_of_exp(−ΔH/RT)_per_s": 16.6}}}, "species": [{"species": "AlHI2", "name": "hydridodiiodoaluminium", "formula": "HAlI2", "spin": "singlet", "starts_relaxed": {"by the learned potential": 16, "by DFT, until clearly higher": 3}, "in_PBE0-D3(BJ)": {"bonds_to_the_centre": [{"ligand": "H", "count": 1, "distances_Å": {"Al–H": 1.568}, "bond_order": 0.88, "relaxed_force_constant_N_per_m": 224, "ligand's_intrinsic_charge_e": -0.21}, {"ligand": "I", "count": 2, "distances_Å": {"Al–I": 2.459}, "bond_order": 1.13, "relaxed_force_constant_N_per_m": 175, "ligand's_intrinsic_charge_e": -0.18}], "angles_degrees": {"H–Al–I": [121], "I–Al–I": [119]}, "centre's_charge_e": {"intrinsic": 0.57, "Bader": 2.17}, "dipole_moment_D": 0.58, "highest_filled_level_eV": -7.81, "orbital_gap_eV": 5.89, "zero_point_energy_kJ_per_mol": 22.7, "entropy_at_298_K_J_per_mol_K": 326, "strongest_harmonic_infrared_bands_[cm⁻¹,km/mol]": [[300, 16], [411, 139], [612, 267], [1978, 118]], "atoms_Å": "Al 0.000 0.000 0.000; H 0.414 -0.957 -1.171; I -0.039 2.437 -0.329; I -0.621 -0.910 2.199"}}, {"species": "AlHI", "name": "hydridoiodoaluminium", "formula": "HAlI", "spin": "doublet", "⟨S²⟩_in_ωB97M-V": 0.752, "starts_relaxed": {"by the learned potential": 8, "by DFT, until clearly higher": 3}, "in_PBE0-D3(BJ)": {"bonds_to_the_centre": [{"ligand": "H", "count": 1, "distances_Å": {"Al–H": 1.602}, "bond_order": 0.91, "relaxed_force_constant_N_per_m": 188, "ligand's_intrinsic_charge_e": -0.2}, {"ligand": "I", "count": 1, "distances_Å": {"Al–I": 2.496}, "bond_order": 1.2, "relaxed_force_constant_N_per_m": 153, "ligand's_intrinsic_charge_e": -0.2}], "angles_degrees": {"H–Al–I": [116]}, "centre's_charge_e": {"intrinsic": 0.4, "Bader": 1.43}, "centre's_intrinsic_spin_population": 0.79, "dipole_moment_D": 1.37, "highest_filled_level_eV": -6.01, "orbital_gap_eV": 3.18, "zero_point_energy_kJ_per_mol": 15.9, "entropy_at_298_K_J_per_mol_K": 278, "strongest_harmonic_infrared_bands_[cm⁻¹,km/mol]": [[336, 40], [518, 85], [1812, 167]], "atoms_Å": "Al 0.000 0.000 0.000; H -1.497 -0.419 0.387; I 1.219 -1.566 -1.513"}}, {"species": "I", "name": "iodine atom", "formula": "I", "smiles": "[I]", "spin": "doublet", "⟨S²⟩_in_ωB97M-V": 0.753}], "run_times": ["search over shapes, conformers and spins, with the learned potential OrbMol-v2, 2 runs (3 to 4 atoms): 12 to 18 s each on 4 vCPUs (AMD EPYC, Intel Xeon).", "PBE0-D3(BJ) relaxations and vibrations, in the DFT code, 3 runs (1 to 4 atoms): 6 to 176 s each on 4 vCPUs (AMD EPYC).", "single points in four functionals, with PBE0's charges and bond orders, in the DFT code, 3 runs (1 to 4 atoms): 7 to 63 s each on 4 vCPUs (AMD EPYC).", "PBE0 single points without and with spin–orbit coupling, in the DFT code, 3 runs (1 to 4 atoms): 4 to 18 s each on 4 vCPUs (AMD EPYC).", "CCSD(T) in a triple-zeta basis, and MP2 in a quadruple-zeta one, in the DFT code (4 atoms): 23 s on 8 vCPUs (AMD EPYC).", "CCSD(T) in a triple-zeta basis, and MP2 in a quadruple-zeta one, in the DFT code, 2 runs (1 to 3 atoms): 5 to 24 s each on 4 vCPUs (AMD EPYC).", "PBE0-D3(BJ) single points of the two unrelaxed fragments, in the DFT code (3 atoms): 7 s on 4 vCPUs (AMD EPYC)."]}